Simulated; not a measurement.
{"series": "A molecule breaks one of its bonds on a bare surface (the surface: bare Cu₂O(111))", "what_changes": "the etchant", "about": "These values are gathered from the members' own records, and the series may have further members that aren't given here. A pair of members is compared in the methods that have both. The methods disagree on it if two put it in opposite orders, each by more than any stated margin, and it's otherwise too close to tell if one is within that margin. Signs are counted likewise. A percentage is null where the mean size is within the margin. Agreement between methods doesn't show that they're right.", "quantities": [{"quantity": "the barrier from the lowest earlier minimum on the surface to the saddle, in eV"}, {"quantity": "the largest rise on the whole way from the reactants to the products, any desorption included, in eV"}, {"quantity": "the saddle's energy from the gas, in eV"}, {"quantity": "the reaction energy, in eV", "methods_and_checks": ["Plane-wave PAW DFT on slabs in VASP 6.6.1, with no zero-point terms. A learned potential proposed the structures, r²SCAN+rVV10 converged them, and any other method is a single point on those. This sort of step hasn't been checked against measurements. Where 17 saddles from the same search were set against experiments, mostly for small molecules on silicon and metals, r²SCAN+rVV10's energy from the gas was off by 0.38 eV on average (70% of their mean size), and too low in 16. These checks, and any counts of repeated searches, are from calculations in our DFT code, another code. The quickest 26 of 28 steps that were searched afresh in both codes had the same sort of outcome, though in one a search found only a part of the path. Their r²SCAN+rVV10 barriers and other energies differed by a mean 0.018 eV (under 2%), and by at most 0.05 eV but for two reaction energies (0.13 and 0.28 eV), whose searches probably found different products. The other 2 weren't compared. RPBE has no dispersion term, so can put a state that dispersion binds, as it does a large adsorbed molecule, far too high. The methods' agreement is therefore also counted without it. A member's note names its product. In a plain one just one of the gas's bonds has parted, no halogen has taken the site of one of the surface's anions, and no two of those have bonded. A product that has reacted further can lie far lower, and so doesn't compare with plain ones."]}, {"quantity": "the adsorption energy, in eV", "methods_and_checks": ["Plane-wave PAW DFT on slabs in VASP 6.6.1, with no zero-point terms. A learned potential proposed the structures, r²SCAN+rVV10 converged them, and any other method is a single point on those. This sort of step hasn't been checked against measurements. Where 17 saddles from the same search were set against experiments, mostly for small molecules on silicon and metals, r²SCAN+rVV10's energy from the gas was off by 0.38 eV on average (70% of their mean size), and too low in 16. These checks, and any counts of repeated searches, are from calculations in our DFT code, another code. The quickest 26 of 28 steps that were searched afresh in both codes had the same sort of outcome, though in one a search found only a part of the path. Their r²SCAN+rVV10 barriers and other energies differed by a mean 0.018 eV (under 2%), and by at most 0.05 eV but for two reaction energies (0.13 and 0.28 eV), whose searches probably found different products. The other 2 weren't compared. RPBE has no dispersion term, so can put a state that dispersion binds, as it does a large adsorbed molecule, far too high. The methods' agreement is therefore also counted without it."], "members": [{"member": "CF₃I", "note": "Its own record lists a doubt. Its path starts after some of the surface's atoms have changed their bonds, whose barrier wasn't calculated.", "r²SCAN+rVV10": -1.08, "HSE06-D3(BJ)": -1.12, "rev-vdW-DF2": -0.96, "RPBE": -0.21}, {"member": "CF₄", "note": "Its own record lists a doubt.", "r²SCAN+rVV10": -0.29, "HSE06-D3(BJ)": -0.18, "rev-vdW-DF2": -0.15, "RPBE": 0.26}, {"member": "CH₂F₂", "note": "Its own record lists a doubt. Its path starts after some of the surface's atoms have changed their bonds, whose barrier wasn't calculated.", "r²SCAN+rVV10": -0.41, "HSE06-D3(BJ)": -0.37, "rev-vdW-DF2": -0.3, "RPBE": 0.14}, {"member": "CH₃Cl", "note": "Its own record lists a doubt. Its path starts after some of the surface's atoms have changed their bonds, whose barrier wasn't calculated.", "r²SCAN+rVV10": -0.96, "HSE06-D3(BJ)": -1.01, "rev-vdW-DF2": -0.87, "RPBE": -0.24}, {"member": "SF₄", "note": "Its own record lists a doubt. Its path starts after some of the surface's atoms have changed their bonds, whose barrier wasn't calculated. It counts from a form of the surface 0.12 eV below the prepared one.", "r²SCAN+rVV10": -0.92, "HSE06-D3(BJ)": -0.66, "rev-vdW-DF2": -0.75, "RPBE": -0.02}, {"member": "SF₆", "note": "Its own record lists a doubt. One of its states has no gap, and so no true spin state.", "r²SCAN+rVV10": -0.37, "HSE06-D3(BJ)": -0.33, "rev-vdW-DF2": -0.22, "RPBE": 0.3}], "agreement": {"margin": 0.03, "all methods but RPBE": {"on_each_member's_sign": {"agree": 6, "disagree": 0}, "on_each_pair's_order": {"agree": 15, "disagree": 0}}, "all methods": {"on_each_member's_sign": {"agree": 2, "disagree": 3, "too_close_to_tell": 1}, "on_each_pair's_order": {"agree": 13, "disagree": 1, "too_close_to_tell": 1}}, "HSE06-D3(BJ) against r²SCAN+rVV10": {"on_each_member's_sign": {"agree": 6, "disagree": 0}, "on_each_pair's_order": {"agree": 15, "disagree": 0}, "mean_difference": 0.06, "mean_absolute_difference_as_percent_of_the_mean_size": 13.4, "mean_absolute_difference_in_changes_between_members_as_percent_of_their_mean_size": 32.1}, "rev-vdW-DF2 against r²SCAN+rVV10": {"on_each_member's_sign": {"agree": 6, "disagree": 0}, "on_each_pair's_order": {"agree": 15, "disagree": 0}, "mean_difference": 0.13, "mean_absolute_difference_as_percent_of_the_mean_size": 19.4, "mean_absolute_difference_in_changes_between_members_as_percent_of_their_mean_size": 8.7}, "RPBE against r²SCAN+rVV10": {"on_each_member's_sign": {"agree": 2, "disagree": 3, "too_close_to_tell": 1}, "on_each_pair's_order": {"agree": 13, "disagree": 1, "too_close_to_tell": 1}, "mean_difference": 0.71, "mean_absolute_difference_as_percent_of_the_mean_size": 105.7, "mean_absolute_difference_in_changes_between_members_as_percent_of_their_mean_size": 44.3}}}]}